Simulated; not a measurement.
{"formula": "Cr3Ni3Rh2", "space_group": "Immm", "property": "altermagnetism and spin splitting", "method": {"name": "r²SCAN", "program": "dft", "known_error": "Its classing of a given order agreed with a second analysis for all 137 antiferromagnets in our tests, so it is as sure as the calculated order and structure."}, "notes": ["The remaining notes are on the crystal's structure and ground state.", "r²SCAN puts the magnetic metals Cr, Fe and Co too low in energy beside many of their compounds, so one that has been made can seem unstable, most of all where that element is among its competing phases.", "r²SCAN can give a metal moments that are too large, or that the real one lacks, and can choose the wrong order.", "r²SCAN's large moments on Cr made several metals' volumes over 5% too large in our tests."], "values": {"is_altermagnet": false, "largest_spin_moment_within_a_sphere_μB": 2.67}, "structure": {"cell": {"a": 3.683, "b": 3.715, "c": 14.381}, "sites": [["Cr", "2a", 0, 0, 0], ["Cr", "4j", 0.5, 0, 0.1236], ["Ni", "2c", 0.5, 0.5, 0], ["Ni", "4j", 0.5, 0, 0.3801], ["Rh", "4i", 0, 0, 0.2515]], "relaxed_in": "r²SCAN", "starting_structure": "a calculated one from the Alexandria database"}, "ground_state": {"method": "r²SCAN", "program": "dft", "energy_above_hull_meV_per_atom": 60, "magnetic_order": "antiferromagnetic"}, "notes_on_the_results": {"notes": ["In the calculated order, spins are opposed in all of the Cr1–Cr2 pairs at 2.56 Å and in none of the Cr2–Cr2 pairs at 3.55 Å. An element's sites are numbered as they come in the structure. The real crystal's pattern can be another.", "It isn't an altermagnet, since a translation takes one spin's atoms to the other's, which makes the two spins' bands the same at every k-point. None of the orders that were searched is one."]}}